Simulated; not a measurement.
{"material": "amorphous Zr₁O₁.₄₅N₀.₃₆ on Si", "family": "amorphous insulators on silicon, germanium and other cubic channels", "design": {"channel": "Si", "host": "Zr", "guest": null, "share": 0.4, "nitrogen": 0.2}, "what": "one periodic stack of amorphous Zr₁O₁.₄₅N₀.₃₆ and Si(001), with two interfaces", "formula": "Zr41N18O71Si88", "method": "A stack is periodic, with two abrupt interfaces on Si(001), and has no native oxide, interlayer, hydrogen or fixed charge. The insulator has just enough extra anions to take the electrons of the faces' cut bonds. The insulator was melted and quenched between the faces by the learned potential PET-MAD, with every mass set to 25 u, under restraints that keep the channel whole, its back bonds free of anions, the anions apart and the film unpolarised. Then r²SCAN relaxed it for up to about eight steps at one k-point, with the channel's inner planes held, and lined up the two sides by the potentials at their atoms. The insulator's edges are medians over 6 cells of the glass alone, which PET-MAD quenched and r²SCAN relaxed. They are from PBE0 with 1/ε∞ of exact exchange, in one snapshot of PET-MAD's zero-point and 300 K vibrations. The channel's edges are HSE06's at r²SCAN's lattice, with the valence edge raised as spin–orbit coupling raises r²SCAN's. The code is our DFT code, but for the channel's lattice and spin–orbit shift and the glass's ε∞, which are VASP's.", "check_against_measurements": {"summary": "This method failed its check, against internal photoemission from one group on 12 channels and photoemission from seven groups on silicon. Between channels, a change in the insulator's conduction edge over the channel's valence edge was 0.68 eV off (root mean square), where 0.5 was allowed and predicting no change gives 0.70. A change of insulator was 0.69 eV off for electrons, against 0.64, and 0.87 for holes, against 0.92. Without silica, both were about twice as far off as predicting no change. Against internal photoemission, the conduction edges of insulators other than silica lay 0.5 eV too low on silicon, on average, and 0.5 eV too high on germanium. Barriers for holes were 0.7 eV too high on average, and Al₂O₃'s and HfO₂'s on silicon 0.9 to 2.3 eV too high. Nine of the alloy channels weren't compared, SiGe among them. The channel's gap, which the barrier for electrons subtracts, is unchecked, as are the density, the permittivity and the bonds.", "properties": {}}, "caveats": ["The potential feels no long-range field, and it sets where the ions near the interface end up, and so the interface's dipole. Melting eight pairs again in r²SCAN moved their mean barriers by up to 0.7 eV, and the standard errors leave that out.", "A stack has a gap if r²SCAN gives it over 0.3 eV at its one k-point. The others are averaged in, and the mean is unsound if they are the majority.", "By our own rule, a cell is partly crystallised if its cations' strongest Bragg peak is over half a perfect crystal's. Glassy ones have 0.15 to 0.4 of it, and some lie between.", "The hybrid's gaps of these glasses can miss those of real films by about 2 eV either way. Silica's is 9.9 eV against a measured 8.9 (Afanas'ev and Stesmans, 2000)."], "why_null": "On silicon, melts by this potential put the conduction edges of Al₂O₃, AlN and ZrO₂ 0.9 to 1.7 eV below those from internal photoemission, so such melts' barriers are left null where the cations are mostly Al or mostly Zr.", "against_photoemission": "This very pair wasn't compared. In the check's ZrO₂ on Si, the insulator's conduction edge over the channel's valence edge is 0.57 eV below the median of 3 series of measurements (whose values span 1.0 eV), and the barrier for holes is 0.30 eV above the median of 3 series of measurements (whose values span 0.6 eV). Nitrogen moves the valence edge, and this design may miss by another amount.", "this_stack": {"electron_barrier_ev": null, "hole_barrier_ev": null, "r2scan_gap_at_one_k_point_ev": 0.808}, "mean_of_all_stacks": {"electron_barrier_ev": null, "hole_barrier_ev": null, "percent_with_a_gap": 100.0}, "partly_crystallised": false, "strongest_bragg_peak_of_the_cations": 0.379, "mean_atom_of_the_channel_faces": {"bonds_to_insulator_anions": 1.938, "bonds_to_insulator_cations": 0.0, "bonds_along_the_face": 0.0, "share_with_under_four_bonds": 0.062}, "largest_force_left_ev_angstrom": 0.246, "quench_ps": 13.8, "structure_from_learned_potential": {"lattice_angstrom": [[10.88, 0.0, 0.0], [0.0, 10.88, 0.0], [0.0, 0.0, 30.677]], "sites_fractional": [["Si", 0.9686, 0.9735, 0.4499], ["Si", 0.2622, 0.2604, 0.4426], ["Si", 0.9856, 0.4869, 0.4379], ["Si", 0.2837, 0.7677, 0.4521], ["Si", 0.4783, 0.9917, 0.4449], ["Si", 0.766, 0.2976, 0.4447], ["Si", 0.4716, 0.4711, 0.4419], ["Si", 0.7705, 0.7561, 0.4457], ["Si", 0.1234, 0.3688, 0.3976], ["Si", 0.3728, 0.1243, 0.3972], ["Si", 0.1243, 0.8699, 0.4071], ["Si", 0.3723, 0.6259, 0.4008], ["Si", 0.6193, 0.377, 0.3967], ["Si", 0.8716, 0.1299, 0.4062], ["Si", 0.6226, 0.8714, 0.4038], ["Si", 0.879, 0.6311, 0.3965], ["Si", 0.9959, 0.2443, 0.3557], ["Si", 0.2437, 0.9957, 0.3568], ["Si", 0.0067, 0.7552, 0.3553], ["Si", 0.2476, 0.5015, 0.3553], ["Si", 0.4996, 0.2468, 0.3535], ["Si", 0.7474, 0.0019, 0.3586], ["Si", 0.5005, 0.749, 0.3563], ["Si", 0.7492, 0.5033, 0.3543], ["Si", 0.125, 0.125, 0.3103], ["Si", 0.375, 0.375, 0.3103], ["Si", 0.125, 0.625, 0.3103], ["Si", 0.375, 0.875, 0.3103], ["Si", 0.625, 0.125, 0.3103], ["Si", 0.875, 0.375, 0.3103], ["Si", 0.625, 0.625, 0.3103], ["Si", 0.875, 0.875, 0.3103], ["Si", 0.0, 0.0, 0.266], ["Si", 0.25, 0.25, 0.266], ["Si", 0.0, 0.5, 0.266], ["Si", 0.25, 0.75, 0.266], ["Si", 0.5, 0.0, 0.266], ["Si", 0.75, 0.25, 0.266], ["Si", 0.5, 0.5, 0.266], ["Si", 0.75, 0.75, 0.266], ["Si", 0.125, 0.375, 0.2217], ["Si", 0.375, 0.125, 0.2217], ["Si", 0.125, 0.875, 0.2217], ["Si", 0.375, 0.625, 0.2217], ["Si", 0.625, 0.375, 0.2217], ["Si", 0.875, 0.125, 0.2217], ["Si", 0.625, 0.875, 0.2217], ["Si", 0.875, 0.625, 0.2217], ["Si", 0.0, 0.25, 0.1773], ["Si", 0.25, 0.0, 0.1773], ["Si", 0.0, 0.75, 0.1773], ["Si", 0.25, 0.5, 0.1773], ["Si", 0.5, 0.25, 0.1773], ["Si", 0.75, 0.0, 0.1773], ["Si", 0.5, 0.75, 0.1773], ["Si", 0.75, 0.5, 0.1773], ["Si", 0.125, 0.125, 0.133], ["Si", 0.375, 0.375, 0.133], ["Si", 0.125, 0.625, 0.133], ["Si", 0.375, 0.875, 0.133], ["Si", 0.625, 0.125, 0.133], ["Si", 0.875, 0.375, 0.133], ["Si", 0.625, 0.625, 0.133], ["Si", 0.875, 0.875, 0.133], ["Si", 0.0005, 0.998, 0.0893], ["Si", 0.2524, 0.2512, 0.0878], ["Si", 0.9975, 0.5004, 0.0871], ["Si", 0.2532, 0.75, 0.087], ["Si", 0.4982, 0.9988, 0.087], ["Si", 0.7535, 0.2503, 0.088], ["Si", 0.4979, 0.4994, 0.0888], ["Si", 0.747, 0.7552, 0.087], ["Si", 0.1253, 0.3723, 0.0438], ["Si", 0.3713, 0.124, 0.0408], ["Si", 0.1309, 0.8841, 0.0433], ["Si", 0.3757, 0.6186, 0.0425], ["Si", 0.6309, 0.3855, 0.044], ["Si", 0.8776, 0.1202, 0.0452], ["Si", 0.6196, 0.8763, 0.0408], ["Si", 0.8732, 0.6319, 0.042], ["Si", 0.0199, 0.2259, 0.0014], ["Si", 0.2227, 0.0272, 0.9932], ["Si", 0.0213, 0.7442, 0.0009], ["Si", 0.2259, 0.5154, 0.9975], ["Si", 0.5398, 0.2215, 0.0095], ["Si", 0.7339, 0.0224, 0.9987], ["Si", 0.5093, 0.7292, 0.9966], ["Si", 0.7258, 0.5339, 0.9969], ["N", 0.2761, 0.6971, 0.5025], ["O", 0.4185, 0.7721, 0.9581], ["N", 0.5378, 0.5259, 0.4877], ["Zr", 0.9055, 0.6017, 0.6137], ["O", 0.9894, 0.6756, 0.6657], ["O", 0.7752, 0.349, 0.7125], ["O", 0.7222, 0.2505, 0.6189], ["O", 0.2366, 0.2414, 0.7776], ["Zr", 0.1479, 0.0959, 0.9022], ["O", 0.1013, 0.7489, 0.7679], ["O", 0.5312, 0.4704, 0.8914], ["O", 0.7266, 0.5513, 0.6523], ["Zr", 0.8439, 0.1277, 0.8262], ["O", 0.7441, 0.2765, 0.7944], ["Zr", 0.7098, 0.5141, 0.5186], ["O", 0.3674, 0.366, 0.4562], ["O", 0.5806, 0.8806, 0.629], ["O", 0.1268, 0.6354, 0.9899], ["N", 0.7734, 0.7307, 0.5919], ["O", 0.2323, 0.4742, 0.6342], ["O", 0.7205, 0.0484, 0.7798], ["N", 0.99, 0.2629, 0.799], ["O", 0.0057, 0.0084, 0.4997], ["O", 0.5401, 0.8005, 0.5461], ["O", 0.5959, 0.5564, 0.5692], ["Zr", 0.1373, 0.3701, 0.6776], ["O", 0.935, 0.3071, 0.9692], ["Zr", 0.4091, 0.8717, 0.5935], ["O", 0.7746, 0.4821, 0.9493], ["O", 0.0557, 0.4619, 0.7269], ["O", 0.4048, 0.9069, 0.7535], ["Zr", 0.4066, 0.3412, 0.7623], ["O", 0.7615, 0.9896, 0.8643], ["O", 0.6345, 0.8207, 0.7512], ["O", 0.3751, 0.8874, 0.46], ["O", 0.8324, 0.4621, 0.5701], ["N", 0.5141, 0.0739, 0.4913], ["Zr", 0.2177, 0.0818, 0.6269], ["Zr", 0.3546, 0.3495, 0.5995], ["N", 0.0264, 0.1361, 0.6093], ["Zr", 0.6286, 0.3492, 0.8471], ["O", 0.8621, 0.4122, 0.4561], ["O", 0.2969, 0.4567, 0.7203], ["Zr", 0.6851, 0.0486, 0.6353], ["O", 0.2641, 0.9756, 0.9441], ["O", 0.8824, 0.7884, 0.8099], ["O", 0.2286, 0.2325, 0.5724], ["Zr", 0.1583, 0.5759, 0.5311], ["O", 0.0084, 0.5164, 0.892], ["Zr", 0.8779, 0.88, 0.9048], ["O", 0.5574, 0.195, 0.8702], ["N", 0.5118, 0.4273, 0.8043], ["Zr", 0.4078, 0.5578, 0.8488], ["O", 0.3588, 0.9507, 0.6522], ["Zr", 0.9057, 0.616, 0.8396], ["O", 0.7923, 0.1185, 0.6905], ["O", 0.5212, 0.9561, 0.916], ["Zr", 0.8954, 0.4069, 0.7615], ["Zr", 0.6528, 0.3869, 0.6633], ["O", 0.9872, 0.4121, 0.6368], ["O", 0.007, 0.7817, 0.949], ["Zr", 0.195, 0.5776, 0.7657], ["O", 0.701, 0.0255, 0.5627], ["Zr", 0.952, 0.046, 0.6661], ["O", 0.0544, 0.197, 0.6997], ["Zr", 0.3505, 0.1278, 0.5284], ["O", 0.0504, 0.51, 0.8081], ["Zr", 0.6239, 0.1681, 0.5318], ["O", 0.1984, 0.9975, 0.7808], ["O", 0.2801, 0.2429, 0.6544], ["Zr", 0.1363, 0.3342, 0.8334], ["Zr", 0.6581, 0.6026, 0.9069], ["O", 0.5406, 0.3152, 0.7115], ["Zr", 0.0836, 0.1367, 0.761], ["O", 0.5473, 0.6915, 0.8538], ["O", 0.042, 0.7456, 0.8657], ["O", 0.2346, 0.6825, 0.7029], ["O", 0.7723, 0.482, 0.8669], ["O", 0.0448, 0.6392, 0.574], ["Zr", 0.0758, 0.1407, 0.5364], ["N", 0.9597, 0.0118, 0.7887], ["O", 0.3161, 0.4821, 0.551], ["Zr", 0.0797, 0.79, 0.7005], ["O", 0.0005, 0.0088, 0.8761], ["O", 0.8328, 0.9581, 0.629], ["Zr", 0.0769, 0.8829, 0.82], ["O", 0.1195, 0.9521, 0.6682], ["N", 0.3909, 0.6912, 0.6048], ["N", 0.2917, 0.6798, 0.8843], ["O", 0.7054, 0.3028, 0.4952], ["O", 0.4828, 0.4536, 0.6415], ["Zr", 0.6621, 0.1856, 0.739], ["Zr", 0.901, 0.2973, 0.5964], ["Zr", 0.4987, 0.7924, 0.7959], ["O", 0.2255, 0.9471, 0.8628], ["O", 0.2361, 0.488, 0.9459], ["N", 0.2754, 0.9955, 0.5685], ["O", 0.5061, 0.7001, 0.6831], ["Zr", 0.3551, 0.5925, 0.6646], ["O", 0.3664, 0.6626, 0.7891], ["Zr", 0.8111, 0.8907, 0.764], ["O", 0.4479, 0.9251, 0.8371], ["Zr", 0.6095, 0.6757, 0.6224], ["O", 0.9513, 0.2666, 0.5354], ["N", 0.7488, 0.6898, 0.496], ["Zr", 0.1354, 0.6395, 0.9158], ["Zr", 0.3483, 0.0659, 0.8112], ["O", 0.4766, 0.1655, 0.7756], ["O", 0.7968, 0.2362, 0.8822], ["O", 0.5782, 0.0517, 0.693], ["N", 0.4803, 0.2285, 0.5669], ["Zr", 0.8976, 0.3699, 0.9112], ["O", 0.8521, 0.8793, 0.4614], ["N", 0.1182, 0.1316, 0.973], ["Zr", 0.4889, 0.8907, 0.6981], ["O", 0.2592, 0.1838, 0.857], ["O", 0.9179, 0.8887, 0.7109], ["Zr", 0.3714, 0.8589, 0.9013], ["O", 0.8215, 0.5514, 0.7842], ["Zr", 0.6475, 0.0753, 0.9097], ["Zr", 0.4408, 0.6235, 0.5345], ["O", 0.798, 0.7145, 0.8896], ["N", 0.6215, 0.6363, 0.9747], ["O", 0.2728, 0.4562, 0.8131], ["N", 0.2099, 0.1862, 0.4876], ["N", 0.635, 0.1386, 0.9792], ["O", 0.0583, 0.2686, 0.8896], ["N", 0.7914, 0.9649, 0.9519], ["Zr", 0.7244, 0.8318, 0.5424], ["O", 0.0551, 0.5309, 0.4819]]}, "structure_after_r2scan": {"lattice_angstrom": [[10.88, 0.0, 0.0], [0.0, 10.88, 0.0], [0.0, 0.0, 30.677]], "sites_fractional": [["Si", 0.9705, 0.9726, 0.4499], ["Si", 0.2685, 0.26, 0.4422], ["Si", 0.9889, 0.4878, 0.4372], ["Si", 0.2888, 0.7668, 0.4514], ["Si", 0.4838, 0.989, 0.4446], ["Si", 0.7709, 0.2973, 0.4439], ["Si", 0.4776, 0.4706, 0.4413], ["Si", 0.7753, 0.7552, 0.4443], ["Si", 0.1258, 0.367, 0.3981], ["Si", 0.3773, 0.123, 0.3973], ["Si", 0.126, 0.8698, 0.4075], ["Si", 0.376, 0.625, 0.4006], ["Si", 0.6227, 0.3753, 0.3962], ["Si", 0.8747, 0.1288, 0.4063], ["Si", 0.6258, 0.8696, 0.4032], ["Si", 0.8829, 0.631, 0.3953], ["Si", 0.9971, 0.2449, 0.3554], ["Si", 0.2453, 0.9963, 0.3568], ["Si", 0.0091, 0.7567, 0.3545], ["Si", 0.2484, 0.5016, 0.3554], ["Si", 0.5008, 0.2468, 0.3531], ["Si", 0.7489, 0.0018, 0.3582], ["Si", 0.5012, 0.7491, 0.3557], ["Si", 0.7505, 0.5033, 0.3539], ["Si", 0.125, 0.125, 0.3103], ["Si", 0.375, 0.375, 0.3103], ["Si", 0.125, 0.625, 0.3103], ["Si", 0.375, 0.875, 0.3103], ["Si", 0.625, 0.125, 0.3103], ["Si", 0.875, 0.375, 0.3103], ["Si", 0.625, 0.625, 0.3103], ["Si", 0.875, 0.875, 0.3103], ["Si", 0.0, 0.0, 0.266], ["Si", 0.25, 0.25, 0.266], ["Si", 0.0, 0.5, 0.266], ["Si", 0.25, 0.75, 0.266], ["Si", 0.5, 0.0, 0.266], ["Si", 0.75, 0.25, 0.266], ["Si", 0.5, 0.5, 0.266], ["Si", 0.75, 0.75, 0.266], ["Si", 0.125, 0.375, 0.2217], ["Si", 0.375, 0.125, 0.2217], ["Si", 0.125, 0.875, 0.2217], ["Si", 0.375, 0.625, 0.2217], ["Si", 0.625, 0.375, 0.2217], ["Si", 0.875, 0.125, 0.2217], ["Si", 0.625, 0.875, 0.2217], ["Si", 0.875, 0.625, 0.2217], ["Si", 0.0, 0.25, 0.1773], ["Si", 0.25, 0.0, 0.1773], ["Si", 0.0, 0.75, 0.1773], ["Si", 0.25, 0.5, 0.1773], ["Si", 0.5, 0.25, 0.1773], ["Si", 0.75, 0.0, 0.1773], ["Si", 0.5, 0.75, 0.1773], ["Si", 0.75, 0.5, 0.1773], ["Si", 0.125, 0.125, 0.133], ["Si", 0.375, 0.375, 0.133], ["Si", 0.125, 0.625, 0.133], ["Si", 0.375, 0.875, 0.133], ["Si", 0.625, 0.125, 0.133], ["Si", 0.875, 0.375, 0.133], ["Si", 0.625, 0.625, 0.133], ["Si", 0.875, 0.875, 0.133], ["Si", 0.0007, 0.9972, 0.0891], ["Si", 0.2509, 0.2532, 0.0886], ["Si", 0.9965, 0.5017, 0.0871], ["Si", 0.2533, 0.7483, 0.087], ["Si", 0.4993, 0.9983, 0.0874], ["Si", 0.7526, 0.2494, 0.0879], ["Si", 0.4981, 0.498, 0.0888], ["Si", 0.7471, 0.7551, 0.0872], ["Si", 0.1219, 0.3716, 0.044], ["Si", 0.3709, 0.1263, 0.0427], ["Si", 0.1326, 0.8836, 0.043], ["Si", 0.374, 0.615, 0.0423], ["Si", 0.6318, 0.3863, 0.0432], ["Si", 0.8739, 0.117, 0.045], ["Si", 0.6187, 0.8745, 0.0407], ["Si", 0.8723, 0.6331, 0.0413], ["Si", 0.0141, 0.2257, 0.0027], ["Si", 0.2245, 0.0326, 0.9954], ["Si", 0.0234, 0.7436, 0.0004], ["Si", 0.2233, 0.5114, 0.9972], ["Si", 0.5411, 0.2184, 0.0099], ["Si", 0.7318, 0.0181, 0.9978], ["Si", 0.5064, 0.7287, 0.9977], ["Si", 0.7221, 0.5382, 0.9963], ["N", 0.2864, 0.6924, 0.5015], ["O", 0.4107, 0.7816, 0.9622], ["N", 0.5494, 0.5236, 0.4868], ["Zr", 0.9213, 0.5981, 0.6135], ["O", 0.0016, 0.6762, 0.6651], ["O", 0.79, 0.3483, 0.7117], ["O", 0.7378, 0.2438, 0.6178], ["O", 0.2816, 0.2316, 0.7772], ["Zr", 0.1449, 0.0927, 0.9052], ["O", 0.1161, 0.7469, 0.7685], ["O", 0.5326, 0.4607, 0.8888], ["O", 0.7434, 0.5491, 0.6504], ["Zr", 0.865, 0.1233, 0.8281], ["O", 0.7594, 0.2776, 0.7949], ["Zr", 0.7233, 0.5107, 0.5176], ["O", 0.3713, 0.3679, 0.4558], ["O", 0.5996, 0.8741, 0.6287], ["O", 0.127, 0.6336, 0.9887], ["N", 0.7897, 0.7242, 0.5894], ["O", 0.2479, 0.4695, 0.6343], ["O", 0.7465, 0.0514, 0.7803], ["N", 0.0073, 0.264, 0.802], ["O", 0.0118, 0.0074, 0.4994], ["O", 0.5573, 0.7931, 0.546], ["O", 0.6051, 0.5482, 0.5681], ["Zr", 0.1504, 0.3646, 0.6774], ["O", 0.9248, 0.3063, 0.9712], ["Zr", 0.4262, 0.8703, 0.592], ["O", 0.7724, 0.4854, 0.949], ["O", 0.0666, 0.456, 0.7265], ["O", 0.4004, 0.8702, 0.7447], ["Zr", 0.4269, 0.333, 0.7536], ["O", 0.7636, 0.9874, 0.8632], ["O", 0.64, 0.8295, 0.753], ["O", 0.3787, 0.8875, 0.4603], ["O", 0.8449, 0.4559, 0.5699], ["N", 0.5245, 0.0696, 0.4913], ["Zr", 0.2389, 0.0774, 0.6269], ["Zr", 0.3693, 0.3463, 0.5991], ["N", 0.0444, 0.1373, 0.6108], ["Zr", 0.6237, 0.3404, 0.8441], ["O", 0.8642, 0.4147, 0.4561], ["O", 0.3056, 0.4491, 0.7206], ["Zr", 0.7067, 0.0417, 0.6347], ["O", 0.2779, 0.9906, 0.9472], ["O", 0.8842, 0.7846, 0.8088], ["O", 0.2447, 0.2284, 0.5724], ["Zr", 0.169, 0.5702, 0.5294], ["O", 0.0158, 0.4919, 0.8881], ["Zr", 0.8762, 0.8756, 0.9036], ["O", 0.5319, 0.1796, 0.8633], ["N", 0.5085, 0.4213, 0.8021], ["Zr", 0.4058, 0.5546, 0.8488], ["O", 0.3817, 0.9534, 0.65], ["Zr", 0.9005, 0.6144, 0.8376], ["O", 0.8152, 0.1196, 0.69], ["O", 0.5305, 0.9435, 0.9108], ["Zr", 0.9056, 0.4054, 0.7622], ["Zr", 0.671, 0.3839, 0.6605], ["O", 0.0015, 0.4088, 0.6371], ["O", 0.0059, 0.7804, 0.9483], ["Zr", 0.1993, 0.5714, 0.7663], ["O", 0.7137, 0.0189, 0.5628], ["Zr", 0.9743, 0.0456, 0.6678], ["O", 0.082, 0.1892, 0.7043], ["Zr", 0.3624, 0.1254, 0.5275], ["O", 0.0418, 0.5116, 0.8058], ["Zr", 0.6367, 0.1624, 0.5316], ["O", 0.2241, 0.005, 0.7932], ["O", 0.2982, 0.2405, 0.6541], ["Zr", 0.1173, 0.3562, 0.8457], ["Zr", 0.6541, 0.5998, 0.9051], ["O", 0.5608, 0.3037, 0.7065], ["Zr", 0.1152, 0.1391, 0.7674], ["O", 0.5456, 0.6887, 0.8538], ["O", 0.0426, 0.7344, 0.8648], ["O", 0.2433, 0.671, 0.7022], ["O", 0.7685, 0.4761, 0.8657], ["O", 0.0599, 0.6338, 0.5736], ["Zr", 0.0892, 0.1353, 0.5364], ["N", 0.9811, 0.0097, 0.7887], ["O", 0.3276, 0.4789, 0.5504], ["Zr", 0.096, 0.7873, 0.7004], ["O", 0.997, 0.0052, 0.8752], ["O", 0.8564, 0.9563, 0.6294], ["Zr", 0.0959, 0.8823, 0.8217], ["O", 0.1393, 0.9471, 0.6678], ["N", 0.4054, 0.6897, 0.6047], ["N", 0.295, 0.6777, 0.887], ["O", 0.7122, 0.2989, 0.4944], ["O", 0.499, 0.4518, 0.6408], ["Zr", 0.6851, 0.1821, 0.7376], ["Zr", 0.9158, 0.2933, 0.5962], ["Zr", 0.4925, 0.7951, 0.7948], ["O", 0.2154, 0.9359, 0.8731], ["O", 0.2301, 0.4794, 0.9455], ["N", 0.2893, 0.9914, 0.5677], ["O", 0.5268, 0.6898, 0.6818], ["Zr", 0.3688, 0.5916, 0.6632], ["O", 0.3668, 0.6536, 0.7902], ["Zr", 0.8236, 0.8901, 0.763], ["O", 0.4367, 0.9288, 0.8333], ["Zr", 0.6237, 0.6701, 0.6197], ["O", 0.9619, 0.2577, 0.5354], ["N", 0.7585, 0.6841, 0.4938], ["Zr", 0.135, 0.6344, 0.9148], ["Zr", 0.3837, 0.1074, 0.8207], ["O", 0.5091, 0.1622, 0.7736], ["O", 0.7734, 0.2302, 0.8838], ["O", 0.6047, 0.0423, 0.6936], ["N", 0.4943, 0.2245, 0.5667], ["Zr", 0.8819, 0.3618, 0.9129], ["O", 0.8535, 0.8793, 0.4625], ["N", 0.1141, 0.1307, 0.975], ["Zr", 0.5128, 0.8805, 0.6969], ["O", 0.2468, 0.1974, 0.862], ["O", 0.9335, 0.8853, 0.711], ["Zr", 0.3701, 0.8581, 0.9043], ["O", 0.819, 0.5473, 0.7827], ["Zr", 0.6498, 0.071, 0.9085], ["Zr", 0.4514, 0.619, 0.5329], ["O", 0.7975, 0.7089, 0.8886], ["N", 0.6161, 0.6369, 0.9732], ["O", 0.2594, 0.4607, 0.8211], ["N", 0.2197, 0.1852, 0.4879], ["N", 0.6309, 0.1337, 0.978], ["O", 0.0297, 0.2505, 0.8924], ["N", 0.7883, 0.9635, 0.9501], ["Zr", 0.7417, 0.8274, 0.5404], ["O", 0.0588, 0.5334, 0.481]]}, "definitions": "The barrier for holes is the channel's valence edge less the insulator's, and that for electrons is the insulator's conduction edge less the channel's. By our own rule, the glass's valence edge passes over one filled level for every 20 anions, which in oxides usually puts it 0.2 to 0.7 eV under the highest, and with nitrogen can put it further. Its conduction edge passes over up to as many empty levels that are spread over fewer than ten atoms.", "run_times": ["r²SCAN and HSE06 on the channel's crystal in our DFT code (8 atoms): 26 s on 16 vCPUs (Intel Xeon).", "melt, quench and vibrations of the glass with PET-MAD, 6 runs (101 atoms): 2,112 to 2,162 s each on 4 vCPUs (AMD EPYC).", "r²SCAN relaxation of the glass in our DFT code, 6 runs (101 atoms): 88 to 740 s each on 16 vCPUs (AMD EPYC).", "levels of the glass in our DFT code, once with HSE06 and twice with dielectric-dependent PBE0, 6 runs (101 atoms): 194 to 850 s each on 16 vCPUs (AMD EPYC, Intel Xeon).", "melt and quench of the insulator on the channel with PET-MAD, 10 runs (218 atoms): 672 to 1,365 s each on 16 vCPUs (AMD EPYC, Intel Xeon).", "r²SCAN relaxation of the stack in our DFT code, 10 runs (218 atoms): 125 to 388 s each on 16 vCPUs (AMD EPYC, Intel Xeon)."]}